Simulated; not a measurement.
{"formula": "BiS2", "space_group": "C2/m", "property": "Seebeck coefficient against doping and temperature", "of": {"carriers": "electrons"}, "method": {"name": "Boltzmann equation at a constant relaxation time, on HSE06's bands with spin–orbit coupling, as our own script fitted them to its levels and r²SCAN's", "program": "The DFT code and BoltzTraP2 26.3.1", "known_error": "In our only tests with gaps over 1 eV in r²SCAN, on three oxides and TiCoSb, whose gaps reach 2.2 eV, it fell short of all 14 measured coefficients, typically by a third."}, "notes": ["BoltzTraP2 interpolated the bands from 596 k-points that symmetry leaves distinct, and misses further points near the edges by about 1 meV.", "Each mass is that of one parabolic band with as many electrons and the same conductivity or Seebeck coefficient.", "The values without an axis are for grains of all orientations side by side. In so low a symmetry the axes are the conductivity's principal ones, which are found anew at each doping and temperature.", "While one sign of carrier conducts, the coefficient depends on how the relaxation time changes with energy, and not on its length. The second set of values has scattering in proportion to the density of states, which in doped crystals missed measurements by more, nearly always falling short, and sometimes had the wrong sign.", "The highest power factor is sought among the dopings of 10¹⁷ to 10²¹ per cm³ that give the coefficient the carriers' own sign, and leave the Fermi level within 0.5 eV of the gap.", "Doping only moves the Fermi level in the static crystal's bands, which is crude at 10²¹ per cm³. Phonon drag and polarons are left out, and whether the crystal can be so doped or so heated isn't calculated.", "The remaining notes are on the crystal's structure and ground state.", "A crystal with this formula and space group has been made, but this one began from another, predicted structure, and needn't have the same arrangement of atoms.", "Without spin–orbit coupling, the gap in r²SCAN+rVV10 of a compound of Pb, Bi or Po can be far wider than the real one, as it is in PbTe and Bi₂Te₃.", "With spin–orbit coupling a gap in r²SCAN+rVV10 is usually too narrow, so it needn't be nearer the real one than the gap without."], "caution": "The crystal's structure or ground state is in some doubt; see the notes after the results.", "values": {"net_doping_per_cm3": [1e+18, 1e+19, 1e+20, 1e+21], "seebeck_coefficient_microvolt_per_K": {"300 K": [-522, -325, -141, -26], "600 K": [-602, -404, -211, -55], "900 K": [-646, -450, -254, -83]}, "seebeck_coefficient_with_scattering_by_density_of_states_microvolt_per_K": {"300 K": [-473, -279, -105, 5], "600 K": [-558, -360, -170, -14], "900 K": [-602, -404, -210, -40]}, "seebeck_coefficient_by_axis_microvolt_per_K": {"best conducting": {"300 K": [-520, -323, -141, -31], "600 K": [-603, -405, -213, -60], "900 K": [-649, -452, -257, -84]}, "second": {"300 K": [-510, -313, -130, -19], "600 K": [-589, -392, -202, -51], "900 K": [-639, -442, -249, -86]}, "third": {"300 K": [-558, -359, -162, -12], "600 K": [-616, -418, -216, -42], "900 K": [-647, -450, -250, -74]}}, "conductivity_over_relaxation_time_1e18_per_ohm_m_s": {"300 K": [0.062, 0.62, 6.0, 40], "600 K": [0.056, 0.55, 5.3, 37], "900 K": [0.049, 0.48, 4.7, 34]}, "conductivity_over_relaxation_time_by_axis_1e18_per_ohm_m_s": {"best conducting": {"300 K": [0.12, 1.2, 11, 77], "600 K": [0.1, 1.0, 9.9, 73], "900 K": [0.091, 0.9, 8.8, 67]}, "second": {"300 K": [0.048, 0.47, 4.3, 26], "600 K": [0.038, 0.38, 3.6, 24], "900 K": [0.032, 0.32, 3.1, 22]}, "third": {"300 K": [0.023, 0.24, 2.7, 16], "600 K": [0.026, 0.26, 2.6, 15], "900 K": [0.023, 0.23, 2.2, 14]}}, "undoped_seebeck_coefficient_microvolt_per_K": {"900 K": -278}, "undoped_seebeck_coefficient_with_scattering_by_density_of_states_microvolt_per_K": {"900 K": -734}, "undoped_seebeck_coefficient_by_axis_microvolt_per_K": {"best conducting": {"900 K": -311}, "second": {"900 K": -48}, "third": {"900 K": -505}}, "undoped_conductivity_over_relaxation_time_1e18_per_ohm_m_s": {"900 K": 0.0026}, "undoped_conductivity_over_relaxation_time_by_axis_1e18_per_ohm_m_s": {"best conducting": {"900 K": 0.0048}, "second": {"900 K": 0.0019}, "third": {"900 K": 0.0012}}, "undoped_carriers_of_each_sign_per_cm3": {"900 K": 3.7e+16}, "fermi_level_above_the_conduction_band_bottom_eV": {"300 K": [-0.09, -0.03, 0.05, 0.27], "600 K": [-0.24, -0.12, 0.01, 0.25], "900 K": [-0.41, -0.23, -0.04, 0.24]}, "conductivity_mass_in_electron_masses": {"300 K": [0.45, 0.45, 0.47, 0.71], "600 K": [0.51, 0.51, 0.53, 0.75], "900 K": [0.58, 0.58, 0.6, 0.82]}, "seebeck_mass_in_electron_masses": {"300 K": [1.2, 1.2, 1.2, 0.85], "600 K": [1.2, 1.2, 1.1, 0.93], "900 K": [1.1, 1.1, 1.1, 0.97]}, "highest_power_factor_over_relaxation_time_1e10_W_per_m_K2_s": {"300 K": 12, "600 K": 25, "900 K": 36}, "doping_at_that_power_factor_per_cm3": {"300 K": 9e+19, "600 K": 2e+20, "900 K": 3e+20}, "seebeck_coefficient_at_that_power_factor_microvolt_per_K": {"300 K": -150, "600 K": -166, "900 K": -170}, "gap_of_these_bands_eV": 1.47}, "structure": {"cell": {"a": 14.992, "b": 4.052, "c": 5.616, "beta": 110.62}, "sites": [["Bi", "4i", 0.1539, 0, 0.0991], ["S", "4i", 0.2122, 0, 0.7136], ["S", "4i", 0.4789, 0, 0.1613]], "relaxed_in": "r²SCAN+rVV10", "starting_structure": "a calculated one from the Alexandria database"}, "ground_state": {"method": "r²SCAN+rVV10", "program": "dft", "energy_above_hull_meV_per_atom": 48, "magnetic_order": "none"}, "notes_on_the_results": {"notes": ["The bands are r²SCAN's, corrected by a fit to HSE06's own levels at 63 k-points. Near the edges the fit misses a point that is left out of it by about 4 meV, on average.", "The bands have a gap of 1.47 eV, against a gap of 1.11 eV in r²SCAN with spin–orbit coupling.", "Within 0.3 eV of their bottom, the conduction bands have minima at a point near k = (0.75, 0, 0.18) (2 valleys) and at a point near k = (0.13, 0, −0.32) (2 valleys, 0.01 eV higher). Here k is in the reciprocal axes of the conventional cell. Valleys with a barrier of under 15 meV between them count as one.", "The undoped values hang on the gap, and the coefficient above all on the assumption that electrons and holes have the same relaxation time. At 900 K they hold only for a perfect crystal, since a real one's defects can outnumber so few carriers. At 300 and 600 K the gap is too wide for the sums to give them.", "The remaining notes are on the crystal's structure and ground state.", "Another structure of this formula, one from the Materials Project in space group C2/m too but with its atoms arranged differently, lies 36 meV per atom below the crystal."]}, "run_times": {"this_property": ["r²SCAN single point, 2 runs (6 atoms): 5 s (64 k-points) and 6 s (243 k-points) on 4 vCPUs (AMD EPYC).", "r²SCAN single point with band energies, 4 runs (6 atoms, 64 k-points): from 5 s (bands at 41 k-points) to 8 s (bands at 67 k-points) on 4 vCPUs (AMD EPYC), summing to 26 s.", "r²SCAN+SOC single point with band energies, 7 runs (6 atoms, 64 k-points): from 7 s (bands at 21 k-points) to 18 s (bands at 131 k-points) on 16 vCPUs (AMD EPYC), summing to 90 s.", "r²SCAN+SOC single point with band energies (6 atoms, 64 k-points, bands at 10 k-points): 14 s on 4 vCPUs (AMD EPYC).", "Gaussian-process model of a hybrid's correction to the bands, 3 runs: 2 s each on 4 vCPUs (AMD EPYC), summing to 6 s.", "HSE06+SOC single point with band energies, 2 runs (6 atoms, 48 k-points, light settings): 58 s (bands at 25 k-points) and 68 s (bands at 20 k-points) on 16 vCPUs (AMD EPYC).", "BoltzTraP2, band interpolation and Boltzmann transport (6 atoms, 6 bands, 596 irreducible k-points): 8 s on 4 vCPUs (AMD EPYC).", "BoltzTraP2, band interpolation and search for valleys (6 atoms, 6 bands, 596 irreducible k-points): 6 s on 4 vCPUs (AMD EPYC).", "Together these used 62 vCPU-minutes."]}}